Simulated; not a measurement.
{"formula": "Ca5AgGa4", "space_group": "P4/mmm", "property": "plasma frequency and Fermi velocity", "method": {"name": "r²SCAN", "program": "The DFT code and BoltzTraP2 26.3.1", "known_error": "In our tests on 28 metals, its plasma frequencies missed the measured ones by 13% in the median and were mostly too high, most of all in the magnets Fe and FeSn, at 1.7 and 2.6 times the measured."}, "notes": ["BoltzTraP2 interpolated the bands from 9958 irreducible k-points. The sums over the Fermi surface are at 300 K, without spin–orbit coupling. The plasma frequency is Drude's, unscreened. All electrons are taken to have one mean free path λ, which isn't calculated. Correlations that make electrons heavier are left out."], "values": {"plasma_frequency_eV": 5.73, "rms_fermi_velocity_1e5_m_per_s": 8.26, "resistivity_times_mean_free_path_1e-16_ohm_m2": 12.9, "lowest_plasma_frequency_eV": 5.06, "highest_plasma_frequency_eV": 6.03, "resistivity_times_mean_free_path_along_best_axis_1e-16_ohm_m2": 11.6, "resistivity_times_mean_free_path_along_worst_axis_1e-16_ohm_m2": 16.9}, "structure": {"cell": {"a": 3.659, "c": 18.24}, "sites": [["Ca", "1a", 0, 0, 0], ["Ca", "2g", 0, 0, 0.1985], ["Ca", "2g", 0, 0, 0.3969], ["Ag", "1d", 0.5, 0.5, 0.5], ["Ga", "2h", 0.5, 0.5, 0.1012], ["Ga", "2h", 0.5, 0.5, 0.2969]], "relaxed_in": "r²SCAN", "starting_structure": "a calculated one from the Alexandria database"}, "ground_state": {"method": "r²SCAN", "program": "dft", "energy_above_hull_meV_per_atom": 49, "magnetic_order": "none"}, "notes_on_the_results": {"notes": ["The plasma frequency is 6.03 eV in the ab plane and 5.06 along c, with a root mean square of 5.73. On their own k-mesh, these sums have 0.45 states per eV and atom at the Fermi level.", "The resistivity times λ is 11.6 × 10⁻¹⁶ Ω m² in the ab plane and 16.9 along c, with a harmonic mean of 12.9."]}, "run_times": {"this_property": ["r²SCAN single point with band energies (10 atoms, 256 k-points, bands at 45 k-points): 24 s on 4 vCPUs (AMD EPYC).", "r²SCAN single point with band energies, 18 runs (10 atoms, 256 k-points): from 10 s (bands at 108 k-points) to 55 s (bands at 1,660 k-points) on 16 vCPUs (AMD EPYC), summing to 9.2 min.", "BoltzTraP2, band interpolation and Boltzmann transport, 5 runs (10 atoms): from 12 s (9 bands, 45 irreducible k-points) to 27 s (10 bands, 1,368 irreducible k-points) on 4 vCPUs (AMD EPYC), summing to 1.7 min.", "BoltzTraP2, band interpolation and Boltzmann transport, 2 runs (10 atoms, 10 bands): 74 s (3,672 irreducible k-points) and 9.3 min (9,958 irreducible k-points) on 32 vCPUs (AMD EPYC).", "Together these used 8.2 vCPU-hours."]}}